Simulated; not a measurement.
{"material": "Al₀.₆₈₇₅Ga₀.₃₁₂₅As/MgS on Ge(110)", "family": "junctions between semiconductors of different families", "design": {"substrate": "Ge", "face": "110", "first": "Al0.6875Ga0.3125As", "second": "MgS"}, "junction": "Al₀.₆₈₇₅Ga₀.₃₁₂₅As/MgS on Ge(110)", "substrate": "Ge", "face": "110", "method": "VASP. Each layer is strained to the substrate's lattice and relaxed in r²SCAN+rVV10. Its band edges are HSE06's, plus the shift that spin–orbit coupling gives the valence edge in r²SCAN. A superlattice of the two, relaxed in r²SCAN, lines them up. An alloy's conduction edge is the centre of its lowest unfolded valley. Its valence edge comes from the centre of its cell's three top levels, split again by the standard three-band formula, with its parents' calculated splitting under this strain and the cell's own strength of spin–orbit coupling.", "check_against_measurements": {"summary": "Against 14 measured junctions between families, the barrier for holes missed by 0.38 eV on average and by up to 0.75. Ten have germanium or its tin alloy as one side, six of them from one laboratory, and all ten steps came out too large in size. Only two join a III–V to a II–VI, and both came out about 0.2 eV too small. The other two, with silicon and copper chloride, came out 0.6 eV too small, and silicon-rich layers were left out of these rules after that was seen. Ten were measured on (001), where the offset depends on the interface's make-up, and all were calculated on (110). Barriers for electrons missed by 0.34 on average, their changes were no better than predicting none, and the gaps weren't scored.", "properties": {"barrier for holes": {"bar": "missed, with values 0.38 eV off on average against a bar of 0.34, though its error in a change is 0.17 where predicting no change has 0.49", "least_change_taken_as_resolved": "0.65 eV"}}, "failed": {"barrier for electrons": "an error in a change of 0.34 eV, against a bar of 0.17 and 0.33 for predicting no change"}}, "limits": "The atoms are at rest and the interfaces abrupt. Each layer is taken as coherent and uniform, whether or not it could be grown so. This method's gaps are mostly too small, by up to about 0.3 eV in cubic III–V compounds, 0.5 in cubic II–VI ones and 0.9 in ZnO, so it can close a narrow gap that is really open. Real interfaces between families mix and dope each other, which is left out. Against the centre of the top levels in cells of 256 atoms, in r²SCAN without spin–orbit coupling, an alloy's valence edge was mostly within 0.04 eV, but up to 0.12 too low in alloys of very unlike anions, whose highest, partly localised level lay up to 0.18 above it. The small cell also mixes the valleys, so the conduction edge can lie 0.3 eV above the cell's lowest level, and is then uncertain by about 0.1.", "definition": "A barrier is the step in energy that a carrier meets in passing from the first layer into the second, as the mean of the superlattice's two interfaces. For electrons it is the second layer's conduction edge less the first's, and for holes the first layer's valence edge less the second's.", "barriers_eV": {"HSE06": {"electrons": 0.102, "holes": 2.409}, "HSE06 with spin–orbit coupling": {"electrons": 0.102, "holes": 2.484}}, "alignment_as_calculated": "of type I, with both carriers in the first layer, though its smaller barrier is near enough to zero for the method's error to change the type", "first_layer": {"material": "Al0.6875Ga0.3125As", "cell": "one special quasirandom structure of 32 atoms", "unstrained_a_by_Vegards_law_A": 5.661, "mean_strain_in_plane_percent": -0.19, "strain_along_growth_axis_percent": 0.14, "mean_tensile_stress_in_plane_GPa": -0.4, "mean_bond_lengths_A": {"Al–As": 2.449, "Ga–As": 2.45}, "band_gap_eV": {"HSE06": 2.045, "HSE06 with spin–orbit coupling": 1.948}, "HSE06_valleys_above_conduction_edge_eV": {"X": [0.01, 0.01, 0.0], "Δ": [0.11, 0.11, 0.09], "Γ": [0.34], "L": [0.45, 0.45, 0.44, 0.42]}, "splitting_of_top_two_valence_bands_from_its_parents_under_this_strain_eV": 0.016, "small_cells_own_highest_level_above_the_valence_edge_eV": -0.001, "structure_before_relaxing": {"cell_A": [[7.99, 0.0, 0.0], [0.0, 11.3, 0.0], [0.0, 0.0, 8.015]], "symbols": ["Al", "As", "Al", "As", "Ga", "As", "Al", "As", "Al", "As", "Al", "As", "Al", "As", "Ga", "As", "Al", "As", "Al", "As", "Al", "As", "Al", "As", "Al", "As", "Ga", "As", "Ga", "As", "Ga", "As"], "positions_A": [[0.0, 0.0, 1.002], [0.0, 1.412, 3.006], [1.998, 2.825, 3.006], [1.998, 4.238, 1.002], [0.0, 0.0, 5.01], [0.0, 1.412, 7.013], [1.998, 2.825, 7.013], [1.998, 4.238, 5.01], [0.0, 5.65, 1.002], [0.0, 7.062, 3.006], [1.998, 8.475, 3.006], [1.998, 9.888, 1.002], [0.0, 5.65, 5.01], [0.0, 7.062, 7.013], [1.998, 8.475, 7.013], [1.998, 9.888, 5.01], [3.995, 0.0, 1.002], [3.995, 1.412, 3.006], [5.993, 2.825, 3.006], [5.993, 4.238, 1.002], [3.995, 0.0, 5.01], [3.995, 1.412, 7.013], [5.993, 2.825, 7.013], [5.993, 4.238, 5.01], [3.995, 5.65, 1.002], [3.995, 7.062, 3.006], [5.993, 8.475, 3.006], [5.993, 9.888, 1.002], [3.995, 5.65, 5.01], [3.995, 7.062, 7.013], [5.993, 8.475, 7.013], [5.993, 9.888, 5.01]]}, "structure_after_relaxing": {"cell_A": [[7.99, 0.0, 0.0], [0.0, 11.3, 0.0], [0.0, 0.0, 8.017]], "symbols": ["Al", "As", "Al", "As", "Ga", "As", "Al", "As", "Al", "As", "Al", "As", "Al", "As", "Ga", "As", "Al", "As", "Al", "As", "Al", "As", "Al", "As", "Al", "As", "Ga", "As", "Ga", "As", "Ga", "As"], "positions_A": [[0.001, -0.004, 1.0], [0.0, 1.411, 3.005], [1.999, 2.826, 3.008], [1.996, 4.237, 1.002], [-0.0, -0.004, 5.013], [-0.001, 1.413, 7.016], [1.999, 2.827, 7.014], [1.995, 4.238, 5.011], [-0.002, 5.654, 1.003], [0.002, 7.06, 3.006], [1.995, 8.477, 3.007], [1.999, 9.885, 1.003], [-0.002, 5.657, 5.009], [0.0, 7.059, 7.015], [1.996, 8.478, 7.012], [2.0, 9.887, 5.008], [3.995, -0.002, 1.0], [3.995, 1.409, 3.006], [5.991, 2.826, 3.008], [5.995, 4.235, 1.001], [3.994, 0.004, 5.013], [3.996, 1.411, 7.016], [5.991, 2.826, 7.013], [5.995, 4.236, 5.011], [3.997, 5.649, 1.004], [3.993, 7.063, 3.005], [5.994, 8.475, 3.008], [5.992, 9.887, 1.002], [3.997, 5.656, 5.011], [3.996, 7.061, 7.017], [5.995, 8.476, 7.013], [5.989, 9.888, 5.011]]}}, "second_layer": {"material": "MgS", "cell": "four atoms", "unstrained_a_by_Vegards_law_A": 5.647, "mean_strain_in_plane_percent": 0.05, "strain_along_growth_axis_percent": -0.14, "mean_tensile_stress_in_plane_GPa": -0.1, "mean_bond_lengths_A": {"Mg–S": 2.445}, "band_gap_eV": {"HSE06": 4.556, "HSE06 with spin–orbit coupling": 4.534}, "HSE06_valleys_above_conduction_edge_eV": {"Γ": [0.0], "X": [0.29, 0.29, 0.29], "Δ": [0.49, 0.49, 0.49], "L": [1.71, 1.71, 1.72, 1.72]}, "r2SCAN_splitting_of_top_two_valence_bands_eV": 0.008, "structure_before_relaxing": {"cell_A": [[3.995, 0.0, 0.0], [0.0, 5.65, 0.0], [0.0, 0.0, 3.992]], "symbols": ["Mg", "S", "Mg", "S"], "positions_A": [[0.0, 0.0, 0.998], [0.0, 1.412, 2.994], [1.998, 2.825, 2.994], [1.998, 4.238, 0.998]]}, "structure_after_relaxing": {"cell_A": [[3.995, 0.0, 0.0], [0.0, 5.65, 0.0], [0.0, 0.0, 3.988]], "symbols": ["Mg", "S", "Mg", "S"], "positions_A": [[-0.0, -0.001, 0.997], [0.0, 1.413, 2.991], [1.998, 2.824, 2.991], [1.998, 4.238, 0.997]]}}, "superlattice_before_relaxing": {"cell_A": [[7.99, 0.0, 0.0], [0.0, 11.3, 0.0], [0.0, 0.0, 31.984]], "symbols": ["Al", "As", "Al", "As", "Ga", "As", "Al", "As", "Al", "As", "Al", "As", "Al", "As", "Ga", "As", "Al", "As", "Al", "As", "Al", "As", "Al", "As", "Al", "As", "Ga", "As", "Ga", "As", "Ga", "As", "Al", "As", "Al", "As", "Ga", "As", "Al", "As", "Al", "As", "Al", "As", "Al", "As", "Ga", "As", "Al", "As", "Al", "As", "Al", "As", "Al", "As", "Al", "As", "Ga", "As", "Ga", "As", "Ga", "As", "Mg", "S", "Mg", "S", "Mg", "S", "Mg", "S", "Mg", "S", "Mg", "S", "Mg", "S", "Mg", "S", "Mg", "S", "Mg", "S", "Mg", "S", "Mg", "S", "Mg", "S", "Mg", "S", "Mg", "S", "Mg", "S", "Mg", "S", "Mg", "S", "Mg", "S", "Mg", "S", "Mg", "S", "Mg", "S", "Mg", "S", "Mg", "S", "Mg", "S", "Mg", "S", "Mg", "S", "Mg", "S", "Mg", "S", "Mg", "S", "Mg", "S", "Mg", "S"], "positions_A": [[0.001, 11.296, 1.0], [0.0, 1.411, 3.005], [1.999, 2.826, 3.008], [1.996, 4.237, 1.002], [7.99, 11.296, 5.013], [7.99, 1.413, 7.016], [1.999, 2.827, 7.014], [1.995, 4.238, 5.011], [7.989, 5.654, 1.003], [0.002, 7.06, 3.006], [1.995, 8.477, 3.007], [1.999, 9.885, 1.003], [7.989, 5.657, 5.009], [0.0, 7.059, 7.015], [1.996, 8.478, 7.012], [2.0, 9.887, 5.008], [3.995, 11.298, 1.0], [3.995, 1.409, 3.006], [5.991, 2.826, 3.008], [5.995, 4.235, 1.001], [3.994, 0.004, 5.013], [3.996, 1.411, 7.016], [5.991, 2.826, 7.013], [5.995, 4.236, 5.011], [3.997, 5.649, 1.004], [3.993, 7.063, 3.005], [5.994, 8.475, 3.008], [5.992, 9.887, 1.002], [3.997, 5.656, 5.011], [3.996, 7.061, 7.017], [5.995, 8.476, 7.013], [5.989, 9.888, 5.011], [0.001, 11.296, 9.017], [0.0, 1.411, 11.022], [1.999, 2.826, 11.025], [1.996, 4.237, 9.02], [7.99, 11.296, 13.03], [7.99, 1.413, 15.033], [1.999, 2.827, 15.031], [1.995, 4.238, 13.028], [7.989, 5.654, 9.02], [0.002, 7.06, 11.023], [1.995, 8.477, 11.024], [1.999, 9.885, 9.02], [7.989, 5.657, 13.026], [0.0, 7.059, 15.032], [1.996, 8.478, 15.029], [2.0, 9.887, 13.025], [3.995, 11.298, 9.017], [3.995, 1.409, 11.023], [5.991, 2.826, 11.025], [5.995, 4.235, 9.018], [3.994, 0.004, 13.03], [3.996, 1.411, 15.033], [5.991, 2.826, 15.03], [5.995, 4.236, 13.028], [3.997, 5.649, 9.021], [3.993, 7.063, 11.022], [5.994, 8.475, 11.025], [5.992, 9.887, 9.019], [3.997, 5.656, 13.028], [3.996, 7.061, 15.034], [5.995, 8.476, 15.03], [5.989, 9.888, 13.028], [7.99, 11.299, 17.031], [7.99, 1.413, 19.025], [1.998, 2.824, 19.025], [1.998, 4.238, 17.031], [7.99, 11.299, 21.019], [7.99, 1.413, 23.012], [1.998, 2.824, 23.012], [1.998, 4.238, 21.018], [7.99, 11.299, 25.006], [7.99, 1.413, 27.0], [1.998, 2.824, 27.0], [1.998, 4.238, 25.006], [7.99, 11.299, 28.994], [7.99, 1.413, 30.987], [1.998, 2.824, 30.987], [1.998, 4.238, 28.994], [7.99, 5.649, 17.031], [7.99, 7.063, 19.025], [1.998, 8.474, 19.025], [1.998, 9.888, 17.031], [7.99, 5.649, 21.019], [7.99, 7.063, 23.012], [1.998, 8.474, 23.012], [1.998, 9.888, 21.018], [7.99, 5.649, 25.006], [7.99, 7.063, 27.0], [1.998, 8.474, 27.0], [1.998, 9.888, 25.006], [7.99, 5.649, 28.994], [7.99, 7.063, 30.987], [1.998, 8.474, 30.987], [1.998, 9.888, 28.994], [3.995, 11.299, 17.031], [3.995, 1.413, 19.025], [5.993, 2.824, 19.025], [5.993, 4.238, 17.031], [3.995, 11.299, 21.019], [3.995, 1.413, 23.012], [5.993, 2.824, 23.012], [5.993, 4.238, 21.018], [3.995, 11.299, 25.006], [3.995, 1.413, 27.0], [5.993, 2.824, 27.0], [5.993, 4.238, 25.006], [3.995, 11.299, 28.994], [3.995, 1.413, 30.987], [5.993, 2.824, 30.987], [5.993, 4.238, 28.994], [3.995, 5.649, 17.031], [3.995, 7.063, 19.025], [5.993, 8.474, 19.025], [5.993, 9.888, 17.031], [3.995, 5.649, 21.019], [3.995, 7.063, 23.012], [5.993, 8.474, 23.012], [5.993, 9.888, 21.018], [3.995, 5.649, 25.006], [3.995, 7.063, 27.0], [5.993, 8.474, 27.0], [5.993, 9.888, 25.006], [3.995, 5.649, 28.994], [3.995, 7.063, 30.987], [5.993, 8.474, 30.987], [5.993, 9.888, 28.994]]}, "superlattice_after_relaxing": {"cell_A": [[7.99, 0.0, 0.0], [0.0, 11.3, 0.0], [0.0, 0.0, 31.984]], "symbols": ["Al", "As", "Al", "As", "Ga", "As", "Al", "As", "Al", "As", "Al", "As", "Al", "As", "Ga", "As", "Al", "As", "Al", "As", "Al", "As", "Al", "As", "Al", "As", "Ga", "As", "Ga", "As", "Ga", "As", "Al", "As", "Al", "As", "Ga", "As", "Al", "As", "Al", "As", "Al", "As", "Al", "As", "Ga", "As", "Al", "As", "Al", "As", "Al", "As", "Al", "As", "Al", "As", "Ga", "As", "Ga", "As", "Ga", "As", "Mg", "S", "Mg", "S", "Mg", "S", "Mg", "S", "Mg", "S", "Mg", "S", "Mg", "S", "Mg", "S", "Mg", "S", "Mg", "S", "Mg", "S", "Mg", "S", "Mg", "S", "Mg", "S", "Mg", "S", "Mg", "S", "Mg", "S", "Mg", "S", "Mg", "S", "Mg", "S", "Mg", "S", "Mg", "S", "Mg", "S", "Mg", "S", "Mg", "S", "Mg", "S", "Mg", "S", "Mg", "S", "Mg", "S", "Mg", "S", "Mg", "S", "Mg", "S"], "positions_A": [[-0.001, 11.381, 1.041], [-0.0, 1.579, 2.98], [1.999, 2.998, 3.013], [1.997, 4.36, 0.998], [7.99, 11.455, 4.993], [7.99, 1.569, 7.003], [1.999, 2.983, 7.023], [1.993, 4.392, 5.023], [7.989, 5.732, 1.031], [0.003, 7.222, 2.975], [1.995, 8.649, 3.011], [1.998, 10.01, 0.997], [7.989, 5.815, 4.988], [0.0, 7.214, 7.0], [1.997, 8.633, 7.021], [2.001, 10.042, 5.019], [3.997, 11.381, 1.038], [3.995, 1.576, 2.979], [5.991, 2.998, 3.013], [5.993, 4.357, 0.995], [3.993, 0.165, 4.993], [3.996, 1.567, 7.003], [5.991, 2.983, 7.022], [5.997, 4.393, 5.022], [3.997, 5.731, 1.034], [3.991, 7.226, 2.977], [5.993, 8.642, 3.019], [5.993, 10.005, 0.995], [3.995, 5.81, 4.989], [3.995, 7.214, 7.001], [5.994, 8.631, 7.021], [5.988, 10.045, 5.022], [0.001, 11.453, 9.005], [0.0, 1.569, 11.007], [1.999, 2.984, 11.041], [1.996, 4.391, 9.031], [7.99, 11.477, 13.025], [7.99, 1.532, 15.049], [1.998, 2.906, 15.003], [1.993, 4.395, 13.055], [7.989, 5.808, 9.005], [0.003, 7.215, 11.007], [1.995, 8.634, 11.032], [1.999, 10.044, 9.029], [7.989, 5.82, 13.013], [-0.0, 7.165, 15.038], [1.998, 8.539, 14.948], [2.001, 10.058, 13.036], [3.994, 11.456, 9.006], [3.995, 1.567, 11.01], [5.991, 2.983, 11.041], [5.995, 4.389, 9.03], [3.993, 0.187, 13.031], [3.996, 1.534, 15.05], [5.992, 2.906, 15.004], [5.996, 4.394, 13.056], [3.997, 5.802, 9.006], [3.991, 7.217, 11.005], [5.993, 8.63, 11.03], [5.992, 10.045, 9.026], [3.996, 5.815, 13.011], [3.996, 7.163, 15.04], [5.993, 8.539, 14.945], [5.988, 10.061, 13.035], [7.99, 11.187, 17.027], [7.991, 1.26, 19.057], [1.997, 2.655, 19.011], [1.996, 4.104, 17.006], [7.99, 11.145, 21.037], [7.991, 1.267, 23.027], [1.998, 2.678, 23.001], [1.998, 4.086, 21.0], [7.991, 11.153, 25.019], [7.991, 1.257, 27.024], [1.998, 2.668, 26.983], [1.998, 4.09, 24.997], [7.991, 11.132, 29.015], [7.99, 1.278, 31.019], [1.998, 2.728, 31.002], [1.998, 4.081, 28.965], [7.99, 5.555, 17.039], [7.99, 6.913, 19.064], [1.998, 8.317, 19.001], [1.999, 9.759, 17.011], [7.99, 5.497, 21.041], [7.991, 6.917, 23.029], [1.998, 8.329, 23.001], [1.998, 9.735, 21.002], [7.991, 5.502, 25.02], [7.991, 6.908, 27.024], [1.998, 8.319, 26.983], [1.998, 9.741, 24.997], [7.991, 5.48, 29.013], [7.991, 6.929, 31.014], [1.998, 8.38, 31.001], [1.998, 9.732, 28.965], [3.995, 11.192, 17.028], [3.995, 1.262, 19.059], [5.993, 2.654, 19.011], [5.995, 4.104, 17.007], [3.995, 11.146, 21.037], [3.995, 1.267, 23.027], [5.993, 2.678, 23.0], [5.993, 4.086, 21.0], [3.995, 11.153, 25.02], [3.995, 1.258, 27.024], [5.993, 2.668, 26.982], [5.993, 4.091, 24.996], [3.995, 11.131, 29.015], [3.996, 1.278, 31.018], [5.993, 2.728, 30.999], [5.993, 4.082, 28.964], [3.995, 5.548, 17.04], [3.995, 6.912, 19.062], [5.993, 8.317, 19.0], [5.991, 9.759, 17.011], [3.995, 5.497, 21.04], [3.995, 6.917, 23.029], [5.993, 8.329, 23.001], [5.993, 9.735, 21.002], [3.995, 5.502, 25.02], [3.995, 6.908, 27.024], [5.993, 8.319, 26.983], [5.993, 9.741, 24.997], [3.995, 5.48, 29.014], [3.995, 6.929, 31.016], [5.993, 8.377, 30.999], [5.993, 9.733, 28.965]]}, "run_times": ["r²SCAN+rVV10 relaxation of a strained layer in VASP, 2 runs (4 to 32 atoms): 58 to 975 s each on 16 vCPUs (Intel Xeon).", "r²SCAN and HSE06 levels of a strained layer in VASP, 2 runs (4 to 32 atoms): 86 to 1,057 s each on 16 vCPUs (AMD EPYC, Intel Xeon).", "r²SCAN levels of a strained layer, without and with spin–orbit coupling, in VASP, 2 runs (4 to 32 atoms): 33 to 653 s each on 16 vCPUs (AMD EPYC, Intel Xeon).", "r²SCAN relaxation of the superlattice in VASP (128 atoms): 1,916 s on 60 vCPUs (AMD EPYC)."]}